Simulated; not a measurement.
{"material": "amorphous Al₀.₇Ge₀.₃O₁.₆₅ on Ge", "family": "amorphous insulators on silicon, germanium and other cubic channels", "design": {"channel": "Ge", "host": "Al", "guest": "Ge", "share": 0.3, "nitrogen": 0}, "what": "one periodic stack of amorphous Al₀.₇Ge₀.₃O₁.₆₅ and Ge(001), with two interfaces", "formula": "Al40Ge105O110", "method": "A stack is periodic, with two abrupt interfaces on Ge(001), and has no native oxide, interlayer, hydrogen or fixed charge. The insulator has just enough extra anions to take the electrons of the faces' cut bonds. The insulator was melted and quenched between the faces by the learned potential PET-MAD, with every mass set to 25 u, under restraints that keep the channel whole, its back bonds free of anions, the anions apart and the film unpolarised. Then r²SCAN relaxed it for up to about eight steps at one k-point, with the channel's inner planes held, and lined up the two sides by the potentials at their atoms. The insulator's edges are medians over 5 cells of the glass alone, which PET-MAD quenched and r²SCAN relaxed. They are from PBE0 with 1/ε∞ of exact exchange, in one snapshot of PET-MAD's zero-point and 300 K vibrations. The channel's edges are HSE06's at r²SCAN's lattice, with the valence edge raised as spin–orbit coupling raises r²SCAN's. The code is our DFT code, but for the channel's lattice and spin–orbit shift and the glass's ε∞, which are VASP's.", "check_against_measurements": {"summary": "This method failed its check, against internal photoemission from one group on 12 channels and photoemission from seven groups on silicon. Between channels, a change in the insulator's conduction edge over the channel's valence edge was 0.68 eV off (root mean square), where 0.5 was allowed and predicting no change gives 0.70. A change of insulator was 0.69 eV off for electrons, against 0.64, and 0.87 for holes, against 0.92. Without silica, both were about twice as far off as predicting no change. Against internal photoemission, the conduction edges of insulators other than silica lay 0.5 eV too low on silicon, on average, and 0.5 eV too high on germanium. Barriers for holes were 0.7 eV too high on average, and Al₂O₃'s and HfO₂'s on silicon 0.9 to 2.3 eV too high. Nine of the alloy channels weren't compared, SiGe among them. The channel's gap, which the barrier for electrons subtracts, is unchecked, as are the density, the permittivity and the bonds.", "properties": {}}, "caveats": ["The potential feels no long-range field, and it sets where the ions near the interface end up, and so the interface's dipole. Melting eight pairs again in r²SCAN moved their mean barriers by up to 0.7 eV, and the standard errors leave that out.", "A stack has a gap if r²SCAN gives it over 0.3 eV at its one k-point. The others are averaged in, and the mean is unsound if they are the majority.", "By our own rule, a cell is partly crystallised if its cations' strongest Bragg peak is over half a perfect crystal's. Glassy ones have 0.15 to 0.4 of it, and some lie between.", "The hybrid's gaps of these glasses can miss those of real films by about 2 eV either way. Silica's is 9.9 eV against a measured 8.9 (Afanas'ev and Stesmans, 2000)."], "against_photoemission": "This very pair wasn't compared. In the check's Al₂O₃ on Ge, the insulator's conduction edge over the channel's valence edge is 0.58 eV above one group's measured value, and the barrier for holes is 0.48 eV above what follows from that group's gap of the insulator. This design may miss by another amount.", "this_stack": {"electron_barrier_ev": 3.327, "hole_barrier_ev": 2.71, "r2scan_gap_at_one_k_point_ev": 0.019}, "mean_of_all_stacks": {"electron_barrier_ev": 2.532, "hole_barrier_ev": 3.505, "percent_with_a_gap": 80.0}, "partly_crystallised": false, "strongest_bragg_peak_of_the_cations": 0.189, "mean_atom_of_the_channel_faces": {"bonds_to_insulator_anions": 2.062, "bonds_to_insulator_cations": 0.062, "bonds_along_the_face": 0.0, "share_with_under_four_bonds": 0.0}, "largest_force_left_ev_angstrom": 0.086, "quench_ps": 13.8, "structure_from_learned_potential": {"lattice_angstrom": [[11.361, 0.0, 0.0], [0.0, 11.361, 0.0], [0.0, 0.0, 33.33]], "sites_fractional": [["Ge", 0.0247, 0.0219, 0.4321], ["Ge", 0.2182, 0.2503, 0.4287], ["Ge", 0.9895, 0.4992, 0.4101], ["Ge", 0.2946, 0.7829, 0.4368], ["Ge", 0.4947, 0.0046, 0.4323], ["Ge", 0.7939, 0.2746, 0.4239], ["Ge", 0.5507, 0.5208, 0.4357], ["Ge", 0.7378, 0.7394, 0.4174], ["Ge", 0.127, 0.3729, 0.3772], ["Ge", 0.3717, 0.1346, 0.3893], ["Ge", 0.1379, 0.877, 0.39], ["Ge", 0.389, 0.6253, 0.3924], ["Ge", 0.6316, 0.3754, 0.3865], ["Ge", 0.8855, 0.119, 0.3838], ["Ge", 0.6166, 0.8856, 0.3841], ["Ge", 0.8683, 0.6316, 0.3736], ["Ge", 0.9998, 0.2461, 0.3389], ["Ge", 0.2535, 0.0043, 0.3439], ["Ge", 0.0091, 0.7599, 0.3419], ["Ge", 0.2601, 0.5071, 0.3435], ["Ge", 0.4998, 0.2519, 0.3445], ["Ge", 0.7507, 0.0013, 0.3423], ["Ge", 0.4983, 0.7505, 0.343], ["Ge", 0.7449, 0.4953, 0.3387], ["Ge", 0.125, 0.125, 0.2982], ["Ge", 0.375, 0.375, 0.2982], ["Ge", 0.125, 0.625, 0.2982], ["Ge", 0.375, 0.875, 0.2982], ["Ge", 0.625, 0.125, 0.2982], ["Ge", 0.875, 0.375, 0.2982], ["Ge", 0.625, 0.625, 0.2982], ["Ge", 0.875, 0.875, 0.2982], ["Ge", 0.0, 0.0, 0.2556], ["Ge", 0.25, 0.25, 0.2556], ["Ge", 0.0, 0.5, 0.2556], ["Ge", 0.25, 0.75, 0.2556], ["Ge", 0.5, 0.0, 0.2556], ["Ge", 0.75, 0.25, 0.2556], ["Ge", 0.5, 0.5, 0.2556], ["Ge", 0.75, 0.75, 0.2556], ["Ge", 0.125, 0.375, 0.213], ["Ge", 0.375, 0.125, 0.213], ["Ge", 0.125, 0.875, 0.213], ["Ge", 0.375, 0.625, 0.213], ["Ge", 0.625, 0.375, 0.213], ["Ge", 0.875, 0.125, 0.213], ["Ge", 0.625, 0.875, 0.213], ["Ge", 0.875, 0.625, 0.213], ["Ge", 0.0, 0.25, 0.1704], ["Ge", 0.25, 0.0, 0.1704], ["Ge", 0.0, 0.75, 0.1704], ["Ge", 0.25, 0.5, 0.1704], ["Ge", 0.5, 0.25, 0.1704], ["Ge", 0.75, 0.0, 0.1704], ["Ge", 0.5, 0.75, 0.1704], ["Ge", 0.75, 0.5, 0.1704], ["Ge", 0.125, 0.125, 0.1278], ["Ge", 0.375, 0.375, 0.1278], ["Ge", 0.125, 0.625, 0.1278], ["Ge", 0.375, 0.875, 0.1278], ["Ge", 0.625, 0.125, 0.1278], ["Ge", 0.875, 0.375, 0.1278], ["Ge", 0.625, 0.625, 0.1278], ["Ge", 0.875, 0.875, 0.1278], ["Ge", 0.9971, 0.0021, 0.0846], ["Ge", 0.2501, 0.255, 0.0844], ["Ge", 0.0075, 0.4893, 0.0832], ["Ge", 0.2482, 0.757, 0.0852], ["Ge", 0.5005, 0.9966, 0.0886], ["Ge", 0.7579, 0.2486, 0.0853], ["Ge", 0.4991, 0.5008, 0.0839], ["Ge", 0.7563, 0.7446, 0.0854], ["Ge", 0.1412, 0.3774, 0.0352], ["Ge", 0.3823, 0.1265, 0.049], ["Ge", 0.1245, 0.8816, 0.0412], ["Ge", 0.383, 0.644, 0.0437], ["Ge", 0.6303, 0.3717, 0.0444], ["Ge", 0.8993, 0.1462, 0.0409], ["Ge", 0.6288, 0.877, 0.0485], ["Ge", 0.8794, 0.6133, 0.0429], ["Ge", 0.0382, 0.2564, 0.9813], ["Ge", 0.2712, 0.0038, 0.0035], ["Ge", 0.0247, 0.723, 0.0025], ["Ge", 0.259, 0.5406, 0.996], ["Ge", 0.5307, 0.217, 0.0061], ["Ge", 0.7484, 0.0174, 0.0135], ["Ge", 0.5262, 0.7539, 0.9996], ["Ge", 0.7261, 0.5155, 0.0002], ["O", 0.4009, 0.3122, 0.6148], ["O", 0.3714, 0.5479, 0.9618], ["O", 0.327, 0.3717, 0.6967], ["O", 0.5752, 0.4024, 0.7513], ["O", 0.6854, 0.1529, 0.6867], ["O", 0.5757, 0.368, 0.6728], ["Al", 0.9769, 0.4971, 0.7783], ["Al", 0.7124, 0.1867, 0.8128], ["Al", 0.3777, 0.3602, 0.8588], ["Al", 0.1991, 0.4543, 0.6748], ["O", 0.5754, 0.09, 0.4657], ["O", 0.1326, 0.9135, 0.7373], ["O", 0.8693, 0.8689, 0.8395], ["Al", 0.9791, 0.929, 0.7253], ["Al", 0.7231, 0.5714, 0.9101], ["O", 0.1929, 0.5916, 0.7031], ["Al", 0.678, 0.085, 0.9023], ["O", 0.9441, 0.0825, 0.7491], ["O", 0.6985, 0.3469, 0.8244], ["Al", 0.0728, 0.3661, 0.8946], ["Al", 0.4199, 0.3567, 0.7634], ["Ge", 0.3057, 0.7611, 0.6169], ["Ge", 0.3556, 0.1019, 0.7832], ["O", 0.2146, 0.0401, 0.802], ["Ge", 0.2441, 0.5776, 0.7525], ["O", 0.1227, 0.1377, 0.4461], ["O", 0.4563, 0.2795, 0.9665], ["Al", 0.0117, 0.8612, 0.8699], ["O", 0.8929, 0.814, 0.7521], ["O", 0.9704, 0.709, 0.8792], ["O", 0.0894, 0.2228, 0.8072], ["O", 0.1765, 0.5464, 0.5161], ["O", 0.9302, 0.5565, 0.7305], ["Al", 0.1389, 0.1171, 0.8444], ["O", 0.0618, 0.3944, 0.6848], ["Al", 0.5977, 0.4455, 0.8033], ["Al", 0.841, 0.3619, 0.8484], ["O", 0.3959, 0.8898, 0.6076], ["O", 0.5345, 0.452, 0.481], ["O", 0.2595, 0.1106, 0.8798], ["O", 0.8608, 0.9769, 0.6922], ["O", 0.6582, 0.1018, 0.8508], ["Al", 0.1005, 0.6506, 0.486], ["O", 0.4372, 0.0326, 0.8247], ["Ge", 0.7818, 0.879, 0.6583], ["O", 0.8829, 0.4028, 0.431], ["Ge", 0.4804, 0.8818, 0.732], ["O", 0.8916, 0.303, 0.9783], ["O", 0.9912, 0.7337, 0.5057], ["O", 0.9395, 0.6301, 0.8063], ["O", 0.3804, 0.9113, 0.8933], ["O", 0.4707, 0.0045, 0.5325], ["Al", 0.8199, 0.1191, 0.7154], ["Al", 0.1669, 0.7632, 0.7034], ["Ge", 0.1693, 0.3881, 0.5121], ["O", 0.8351, 0.9049, 0.6104], ["O", 0.1395, 0.4836, 0.7789], ["O", 0.9607, 0.7356, 0.9552], ["O", 0.1396, 0.6338, 0.9752], ["O", 0.3677, 0.5283, 0.5611], ["Al", 0.5229, 0.8295, 0.6378], ["Al", 0.6181, 0.7854, 0.903], ["O", 0.7152, 0.1618, 0.7591], ["O", 0.8748, 0.2432, 0.6872], ["O", 0.4534, 0.6826, 0.6213], ["O", 0.3976, 0.8927, 0.4519], ["O", 0.3545, 0.9635, 0.7532], ["O", 0.4588, 0.8041, 0.6895], ["O", 0.8398, 0.8224, 0.4443], ["O", 0.3066, 0.8285, 0.8246], ["O", 0.2399, 0.7299, 0.4834], ["Al", 0.9486, 0.5701, 0.8589], ["Ge", 0.7339, 0.2137, 0.5684], ["O", 0.4506, 0.4279, 0.8993], ["O", 0.9401, 0.349, 0.7574], ["Al", 0.5128, 0.2932, 0.9181], ["O", 0.8639, 0.2138, 0.8234], ["O", 0.9064, 0.3432, 0.897], ["O", 0.3718, 0.509, 0.7608], ["O", 0.9733, 0.433, 0.8292], ["Ge", 0.8992, 0.8468, 0.4929], ["O", 0.0173, 0.7841, 0.6942], ["O", 0.0612, 0.524, 0.8987], ["Ge", 0.8787, 0.3276, 0.5068], ["O", 0.0546, 0.1153, 0.9552], ["O", 0.4555, 0.1642, 0.6884], ["Al", 0.4681, 0.876, 0.5587], ["Al", 0.3042, 0.4114, 0.5902], ["O", 0.7595, 0.7218, 0.9198], ["Al", 0.2855, 0.7946, 0.8778], ["O", 0.0764, 0.5874, 0.4402], ["Al", 0.9684, 0.0818, 0.9053], ["O", 0.6927, 0.0661, 0.5565], ["O", 0.5718, 0.809, 0.8516], ["O", 0.284, 0.0731, 0.9561], ["O", 0.0414, 0.013, 0.8618], ["Al", 0.7347, 0.914, 0.5714], ["O", 0.8757, 0.2435, 0.5509], ["O", 0.7797, 0.441, 0.5096], ["O", 0.0783, 0.8275, 0.8137], ["O", 0.6375, 0.1082, 0.9897], ["O", 0.6613, 0.2613, 0.9185], ["O", 0.7756, 0.4305, 0.689], ["O", 0.3369, 0.6572, 0.887], ["O", 0.9824, 0.9747, 0.4798], ["O", 0.295, 0.2637, 0.782], ["Al", 0.4137, 0.0752, 0.8767], ["Ge", 0.659, 0.738, 0.8041], ["O", 0.4342, 0.7309, 0.5396], ["O", 0.2313, 0.734, 0.7555], ["O", 0.6293, 0.6355, 0.9937], ["O", 0.7872, 0.8689, 0.5252], ["Ge", 0.4322, 0.3014, 0.6649], ["O", 0.5108, 0.805, 0.7781], ["O", 0.2261, 0.4841, 0.6263], ["O", 0.2215, 0.3293, 0.555], ["O", 0.7196, 0.2707, 0.6143], ["Al", 0.5748, 0.1046, 0.5191], ["O", 0.3823, 0.9014, 0.9903], ["Al", 0.0715, 0.673, 0.9188], ["O", 0.635, 0.9152, 0.658], ["Ge", 0.6169, 0.4989, 0.7061], ["O", 0.4801, 0.1909, 0.7645], ["Al", 0.6305, 0.4292, 0.5229], ["O", 0.8277, 0.13, 0.9191], ["O", 0.9474, 0.926, 0.916], ["O", 0.5889, 0.9873, 0.7361], ["O", 0.8165, 0.8973, 0.9874], ["O", 0.648, 0.6418, 0.4456], ["O", 0.7484, 0.4703, 0.95], ["O", 0.0243, 0.3648, 0.4963], ["O", 0.2219, 0.7264, 0.5757], ["Ge", 0.9234, 0.3871, 0.7044], ["Al", 0.4323, 0.5739, 0.9137], ["Al", 0.809, 0.2865, 0.933], ["O", 0.2547, 0.3388, 0.47], ["Al", 0.9005, 0.6984, 0.711], ["O", 0.4411, 0.2287, 0.8763], ["O", 0.072, 0.2055, 0.8863], ["O", 0.8016, 0.5207, 0.8688], ["Al", 0.4577, 0.8747, 0.8232], ["Al", 0.1772, 0.3473, 0.8055], ["O", 0.458, 0.3896, 0.8161], ["Ge", 0.9243, 0.7848, 0.8021], ["Al", 0.957, 0.2049, 0.782], ["Ge", 0.8303, 0.8521, 0.9368], ["O", 0.5183, 0.0603, 0.9188], ["O", 0.814, 0.2215, 0.4727], ["Ge", 0.2035, 0.8807, 0.7847], ["O", 0.6157, 0.5924, 0.8094], ["O", 0.5776, 0.6241, 0.9053], ["O", 0.2208, 0.3721, 0.8558], ["O", 0.7889, 0.7363, 0.6786], ["Ge", 0.5753, 0.1361, 0.7237], ["O", 0.5293, 0.812, 0.9488], ["O", 0.1468, 0.3172, 0.9433], ["O", 0.2352, 0.7965, 0.6597], ["O", 0.1481, 0.8032, 0.8999], ["Al", 0.7247, 0.2926, 0.6649], ["Al", 0.1877, 0.1611, 0.925], ["O", 0.6079, 0.5254, 0.5616], ["Al", 0.4381, 0.9433, 0.9418], ["O", 0.6025, 0.8406, 0.5839], ["Al", 0.2934, 0.65, 0.5368], ["Al", 0.4943, 0.6155, 0.5731], ["O", 0.6184, 0.2625, 0.5336], ["O", 0.7034, 0.9255, 0.9131]]}, "structure_after_r2scan": {"lattice_angstrom": [[11.361, 0.0, 0.0], [0.0, 11.361, 0.0], [0.0, 0.0, 33.33]], "sites_fractional": [["Ge", 0.0176, 0.0183, 0.4325], ["Ge", 0.214, 0.2447, 0.4294], ["Ge", 0.9823, 0.4964, 0.4101], ["Ge", 0.2858, 0.7755, 0.4359], ["Ge", 0.489, 0.9955, 0.4311], ["Ge", 0.7897, 0.2715, 0.4221], ["Ge", 0.5482, 0.5167, 0.4353], ["Ge", 0.7368, 0.7334, 0.4174], ["Ge", 0.125, 0.3712, 0.3782], ["Ge", 0.3686, 0.1311, 0.3889], ["Ge", 0.1311, 0.8738, 0.3898], ["Ge", 0.3857, 0.6216, 0.392], ["Ge", 0.6265, 0.3722, 0.3855], ["Ge", 0.8821, 0.1159, 0.3826], ["Ge", 0.616, 0.8804, 0.3837], ["Ge", 0.8656, 0.6289, 0.372], ["Ge", 0.9986, 0.2448, 0.3395], ["Ge", 0.2498, 0.0012, 0.3443], ["Ge", 0.0068, 0.7578, 0.3412], ["Ge", 0.2575, 0.5044, 0.3432], ["Ge", 0.4965, 0.2488, 0.3436], ["Ge", 0.7483, 0.9981, 0.3416], ["Ge", 0.4961, 0.7475, 0.343], ["Ge", 0.7416, 0.4923, 0.3385], ["Ge", 0.125, 0.125, 0.2982], ["Ge", 0.375, 0.375, 0.2982], ["Ge", 0.125, 0.625, 0.2982], ["Ge", 0.375, 0.875, 0.2982], ["Ge", 0.625, 0.125, 0.2982], ["Ge", 0.875, 0.375, 0.2982], ["Ge", 0.625, 0.625, 0.2982], ["Ge", 0.875, 0.875, 0.2982], ["Ge", 0.0, 0.0, 0.2556], ["Ge", 0.25, 0.25, 0.2556], ["Ge", 0.0, 0.5, 0.2556], ["Ge", 0.25, 0.75, 0.2556], ["Ge", 0.5, 0.0, 0.2556], ["Ge", 0.75, 0.25, 0.2556], ["Ge", 0.5, 0.5, 0.2556], ["Ge", 0.75, 0.75, 0.2556], ["Ge", 0.125, 0.375, 0.213], ["Ge", 0.375, 0.125, 0.213], ["Ge", 0.125, 0.875, 0.213], ["Ge", 0.375, 0.625, 0.213], ["Ge", 0.625, 0.375, 0.213], ["Ge", 0.875, 0.125, 0.213], ["Ge", 0.625, 0.875, 0.213], ["Ge", 0.875, 0.625, 0.213], ["Ge", 0.0, 0.25, 0.1704], ["Ge", 0.25, 0.0, 0.1704], ["Ge", 0.0, 0.75, 0.1704], ["Ge", 0.25, 0.5, 0.1704], ["Ge", 0.5, 0.25, 0.1704], ["Ge", 0.75, 0.0, 0.1704], ["Ge", 0.5, 0.75, 0.1704], ["Ge", 0.75, 0.5, 0.1704], ["Ge", 0.125, 0.125, 0.1278], ["Ge", 0.375, 0.375, 0.1278], ["Ge", 0.125, 0.625, 0.1278], ["Ge", 0.375, 0.875, 0.1278], ["Ge", 0.625, 0.125, 0.1278], ["Ge", 0.875, 0.375, 0.1278], ["Ge", 0.625, 0.625, 0.1278], ["Ge", 0.875, 0.875, 0.1278], ["Ge", 0.9993, 0.0001, 0.0845], ["Ge", 0.2463, 0.2575, 0.0844], ["Ge", 0.0039, 0.4912, 0.0828], ["Ge", 0.244, 0.7597, 0.0843], ["Ge", 0.4971, 0.9993, 0.0887], ["Ge", 0.7542, 0.2518, 0.0854], ["Ge", 0.4959, 0.5018, 0.084], ["Ge", 0.7539, 0.7462, 0.0848], ["Ge", 0.1275, 0.3713, 0.0335], ["Ge", 0.3768, 0.1273, 0.0488], ["Ge", 0.1201, 0.8825, 0.0379], ["Ge", 0.372, 0.6385, 0.0426], ["Ge", 0.6234, 0.3702, 0.0436], ["Ge", 0.8866, 0.1361, 0.0422], ["Ge", 0.6202, 0.8756, 0.0478], ["Ge", 0.8733, 0.6121, 0.0413], ["Ge", 0.0065, 0.2455, 0.9803], ["Ge", 0.2616, 0.015, 0.0023], ["Ge", 0.0131, 0.7229, 0.0], ["Ge", 0.2428, 0.5389, 0.994], ["Ge", 0.5212, 0.2181, 0.005], ["Ge", 0.7346, 0.017, 0.0109], ["Ge", 0.5195, 0.7442, 0.9999], ["Ge", 0.7208, 0.5097, 0.9991], ["O", 0.3756, 0.2937, 0.6145], ["O", 0.3558, 0.5463, 0.9599], ["O", 0.3164, 0.3601, 0.6991], ["O", 0.5485, 0.3958, 0.747], ["O", 0.6647, 0.1418, 0.6841], ["O", 0.5566, 0.3546, 0.6689], ["Al", 0.9522, 0.4873, 0.7757], ["Al", 0.6878, 0.1804, 0.8098], ["Al", 0.3536, 0.3545, 0.8557], ["Al", 0.1834, 0.4437, 0.676], ["O", 0.5683, 0.0786, 0.4654], ["O", 0.1083, 0.9062, 0.7346], ["O", 0.8366, 0.857, 0.834], ["Al", 0.9558, 0.9201, 0.7225], ["Al", 0.7017, 0.5626, 0.9083], ["O", 0.1716, 0.5826, 0.7027], ["Al", 0.6523, 0.0787, 0.8983], ["O", 0.9196, 0.0722, 0.7476], ["O", 0.6741, 0.3412, 0.8202], ["Al", 0.0395, 0.3614, 0.8931], ["Al", 0.3907, 0.3499, 0.7573], ["Ge", 0.289, 0.747, 0.6159], ["Ge", 0.3303, 0.0979, 0.781], ["O", 0.1898, 0.0341, 0.8], ["Ge", 0.2197, 0.5729, 0.7526], ["O", 0.117, 0.1327, 0.4451], ["O", 0.4469, 0.2852, 0.9664], ["Al", 0.9848, 0.8568, 0.8658], ["O", 0.8681, 0.8028, 0.7487], ["O", 0.9438, 0.7047, 0.8757], ["O", 0.0642, 0.2155, 0.805], ["O", 0.1636, 0.538, 0.5147], ["O", 0.9089, 0.546, 0.7275], ["Al", 0.112, 0.11, 0.8424], ["O", 0.0465, 0.3806, 0.6845], ["Al", 0.57, 0.4357, 0.799], ["Al", 0.8137, 0.3557, 0.8457], ["O", 0.38, 0.8747, 0.6054], ["O", 0.5278, 0.4433, 0.4796], ["O", 0.2262, 0.0925, 0.8806], ["O", 0.8389, 0.9675, 0.6896], ["O", 0.6327, 0.0938, 0.8471], ["Al", 0.0912, 0.6476, 0.4861], ["O", 0.4091, 0.0307, 0.8241], ["Ge", 0.7615, 0.8685, 0.6559], ["O", 0.8716, 0.4029, 0.4294], ["Ge", 0.4563, 0.8747, 0.7301], ["O", 0.8597, 0.2932, 0.9769], ["O", 0.9854, 0.7326, 0.507], ["O", 0.9149, 0.6214, 0.8031], ["O", 0.3627, 0.9013, 0.8914], ["O", 0.4575, 0.9883, 0.5305], ["Al", 0.7985, 0.109, 0.713], ["Al", 0.1448, 0.7546, 0.7014], ["Ge", 0.155, 0.3797, 0.5121], ["O", 0.819, 0.8925, 0.6085], ["O", 0.1142, 0.4755, 0.777], ["O", 0.9424, 0.7326, 0.9533], ["O", 0.1248, 0.6323, 0.9727], ["O", 0.3532, 0.512, 0.5607], ["Al", 0.5053, 0.8172, 0.6363], ["Al", 0.5995, 0.7744, 0.9009], ["O", 0.6915, 0.154, 0.7563], ["O", 0.8565, 0.232, 0.6849], ["O", 0.4373, 0.6688, 0.6204], ["O", 0.3904, 0.8842, 0.449], ["O", 0.3308, 0.954, 0.7524], ["O", 0.4395, 0.7933, 0.6882], ["O", 0.8418, 0.8156, 0.4432], ["O", 0.2815, 0.8245, 0.8231], ["O", 0.2316, 0.7228, 0.4824], ["Al", 0.9224, 0.5645, 0.8558], ["Ge", 0.7229, 0.1982, 0.5669], ["O", 0.4278, 0.4242, 0.8956], ["O", 0.9153, 0.3394, 0.7553], ["Al", 0.4868, 0.2906, 0.9162], ["O", 0.8384, 0.2071, 0.8215], ["O", 0.8771, 0.337, 0.8949], ["O", 0.3469, 0.5046, 0.7614], ["O", 0.9469, 0.4257, 0.8272], ["Ge", 0.8922, 0.8434, 0.4929], ["O", 0.9959, 0.7741, 0.6913], ["O", 0.0331, 0.5198, 0.8961], ["Ge", 0.8688, 0.3122, 0.5062], ["O", 0.0207, 0.108, 0.9514], ["O", 0.436, 0.1474, 0.6853], ["Al", 0.4541, 0.86, 0.557], ["Al", 0.2858, 0.3998, 0.5909], ["O", 0.7393, 0.713, 0.9186], ["Al", 0.2611, 0.7887, 0.8757], ["O", 0.0645, 0.5895, 0.4397], ["Al", 0.9391, 0.0772, 0.9017], ["O", 0.6776, 0.0518, 0.5561], ["O", 0.5485, 0.8012, 0.8494], ["O", 0.2517, 0.1082, 0.9611], ["O", 0.0055, 0.0101, 0.8566], ["Al", 0.7193, 0.8991, 0.5696], ["O", 0.8654, 0.2218, 0.5488], ["O", 0.768, 0.4235, 0.5095], ["O", 0.0532, 0.8229, 0.811], ["O", 0.628, 0.1107, 0.987], ["O", 0.6347, 0.2585, 0.9132], ["O", 0.7561, 0.4187, 0.6859], ["O", 0.3143, 0.6523, 0.8846], ["O", 0.9744, 0.9728, 0.4803], ["O", 0.2681, 0.2558, 0.7784], ["Al", 0.3819, 0.0694, 0.8766], ["Ge", 0.6226, 0.7314, 0.8034], ["O", 0.4216, 0.7136, 0.5384], ["O", 0.2075, 0.7292, 0.754], ["O", 0.6244, 0.6309, 0.9938], ["O", 0.7732, 0.861, 0.5226], ["Ge", 0.4134, 0.2861, 0.6639], ["O", 0.4867, 0.801, 0.7778], ["O", 0.2178, 0.4759, 0.6284], ["O", 0.1974, 0.322, 0.5563], ["O", 0.7094, 0.2625, 0.6116], ["Al", 0.5619, 0.0898, 0.5187], ["O", 0.365, 0.9116, 0.985], ["Al", 0.0459, 0.6697, 0.9153], ["O", 0.6153, 0.9071, 0.6552], ["Ge", 0.5975, 0.4871, 0.7014], ["O", 0.4541, 0.1823, 0.7608], ["Al", 0.6186, 0.4143, 0.5227], ["O", 0.7985, 0.1236, 0.9163], ["O", 0.9206, 0.9203, 0.9116], ["O", 0.5666, 0.9771, 0.7344], ["O", 0.7958, 0.895, 0.9843], ["O", 0.6491, 0.6336, 0.4452], ["O", 0.7284, 0.4627, 0.9483], ["O", 0.0123, 0.3547, 0.4942], ["O", 0.2073, 0.7113, 0.5743], ["Ge", 0.9045, 0.376, 0.7022], ["Al", 0.4106, 0.569, 0.9107], ["Al", 0.7792, 0.2806, 0.9307], ["O", 0.2466, 0.3321, 0.4714], ["Al", 0.8793, 0.6873, 0.7075], ["O", 0.4046, 0.2227, 0.8773], ["O", 0.0456, 0.2017, 0.8835], ["O", 0.7756, 0.5154, 0.8659], ["Al", 0.431, 0.874, 0.8229], ["Al", 0.1529, 0.3391, 0.8031], ["O", 0.4341, 0.3749, 0.8123], ["Ge", 0.9042, 0.7753, 0.7982], ["Al", 0.9318, 0.1955, 0.7802], ["Ge", 0.8077, 0.8458, 0.9343], ["O", 0.4953, 0.055, 0.9167], ["O", 0.8113, 0.2107, 0.4697], ["Ge", 0.1808, 0.8769, 0.782], ["O", 0.5863, 0.5842, 0.8066], ["O", 0.557, 0.6165, 0.9026], ["O", 0.1979, 0.3654, 0.8529], ["O", 0.7667, 0.7252, 0.6756], ["Ge", 0.5546, 0.126, 0.7217], ["O", 0.5151, 0.798, 0.9482], ["O", 0.1077, 0.3152, 0.9422], ["O", 0.2166, 0.7855, 0.658], ["O", 0.1224, 0.7994, 0.8962], ["Al", 0.7066, 0.2801, 0.6625], ["Al", 0.1553, 0.1603, 0.9238], ["O", 0.594, 0.5094, 0.5614], ["Al", 0.4324, 0.9283, 0.9385], ["O", 0.5883, 0.8239, 0.5818], ["Al", 0.2816, 0.6348, 0.5365], ["Al", 0.4805, 0.5992, 0.5729], ["O", 0.6064, 0.2475, 0.5321], ["O", 0.6783, 0.9168, 0.9102]]}, "definitions": "The barrier for holes is the channel's valence edge less the insulator's, and that for electrons is the insulator's conduction edge less the channel's. By our own rule, the glass's valence edge passes over one filled level for every 20 anions, which in oxides usually puts it 0.2 to 0.7 eV under the highest, and with nitrogen can put it further. Its conduction edge passes over up to as many empty levels that are spread over fewer than ten atoms.", "run_times": ["r²SCAN and HSE06 on the channel's crystal in our DFT code (8 atoms): 44 s on 16 vCPUs (Intel Xeon).", "melt, quench and vibrations of the glass with PET-MAD, 6 runs (122 atoms): 4,022 to 5,899 s each on 4 vCPUs (AMD EPYC).", "r²SCAN relaxation of the glass in our DFT code, 5 runs (122 atoms): 102 to 635 s each on 16 vCPUs (AMD EPYC, Intel Xeon).", "levels of the glass in our DFT code, once with HSE06 and twice with dielectric-dependent PBE0, 5 runs (122 atoms): 272 to 422 s each on 16 vCPUs (AMD EPYC).", "r²SCAN relaxation of the glass in our DFT code, with no result: 557 s on 16 vCPUs (Intel Xeon).", "melt and quench of the insulator on the channel with PET-MAD, 10 runs (255 atoms): 673 to 1,696 s each on 16 vCPUs (AMD EPYC, Intel Xeon).", "r²SCAN relaxation of the stack in our DFT code, 10 runs (255 atoms): 208 to 568 s each on 16 vCPUs (AMD EPYC, Intel Xeon)."]}